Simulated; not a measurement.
{"formula": "Ca4Au2Bi5", "space_group": "P2/m", "property": "orbital make-up of the electronic states", "method": {"name": "r²SCAN+rVV10, with Löwdin's projections of the states", "program": "our DFT code", "known_error": "In our tests on 61 crystals, our DFT code and VASP agreed within 0.05 eV on a centre and 1 point on a share nine times in ten, but another choice of orbitals often changes a share by 10 to 60% of itself, and typically moves a centre by 0.1 eV, or by 0.3 for an early metal's d and 0.7 for a metal's p."}, "notes": ["Our DFT code projects the states on free atoms' orbitals, made orthogonal by Löwdin's method, and our own script averages over energy, so counts and shares are approximate.", "A shell's centre is the mean energy of the middle 80% of its filled states, over all its element's atoms, and its marks are the means around their 10% and 90% points. Its count includes its share of the bonds, so a formally empty shell has one too.", "Energies are from the Fermi level, and states are counted down to −12 eV, or −17 for Bi 6s and Bi 6p. A shell may have gaps between its marks, so its centre is a mean and needn't be a level. Weight in a distant band can pull a mark far out, and the centre too.", "Densities of states are of both spins, and are converged to about 5%, except beside narrow peaks and in dips. Those at the Fermi level are averaged over about 0.1 eV, so beside a steep edge they take in its tail.", "The rest of the states lies in shells that aren't named, such as most elements' outer s, or in no orbital, as between the atoms. Most metals' empty p shells aren't projected on, so their neighbours' counts and shares take in part of that weight.", "The empty d shell of Ca is projected on for the shares, and not for the counts.", "The d shell of Ca is wide enough to take in part of the neighbours' states, so its weight at the Fermi level can be too high.", "These states are calculated without spin–orbit coupling, which would split Au 5d and Bi 6p."], "values": {"filled_shells": {"Au 5d": {"electrons_per_atom": 9.8, "centre_eV": -4.71, "lower_mark_eV": -5.5, "upper_mark_eV": -3.5}, "Bi 6s": {"electrons_per_atom": 1.9, "centre_eV": -10.97, "lower_mark_eV": -12.1, "upper_mark_eV": -6.9}, "Bi 6p": {"electrons_per_atom": 3.8, "centre_eV": -2.53, "lower_mark_eV": -5.1, "upper_mark_eV": -0.6}}, "states_at_the_fermi_level_per_eV_per_atom": 0.38, "mean_states_per_eV_per_atom_in_ranges_from_the_fermi_level": {"−1.5 to 0 eV": 0.44, "−0.3 to 0 eV": 0.42, "0 to 0.3 eV": 0.37, "0 to 1.5 eV": 0.44}, "shares_at_the_fermi_level_percent": {"Bi 6p": 57, "Ca 3d": 23, "Bi 6s": 3, "Au 5d": 2, "the rest": 15}, "states_at_the_fermi_level_per_eV_per_atom_of_its_element": {"Ca 3d": 0.23, "Au 5d": 0.044, "Bi 6s": 0.027, "Bi 6p": 0.47}}, "structure": {"cell": {"a": 8.356, "b": 3.585, "c": 10.242, "beta": 90.69}, "sites": [["Ca", "2m", 0.2584, 0, 0.5741], ["Ca", "2m", 0.3196, 0, 0.1263], ["Au", "2n", 0.4259, 0.5, 0.3775], ["Bi", "1b", 0, 0.5, 0], ["Bi", "2n", 0.0767, 0.5, 0.3213], ["Bi", "2n", 0.3426, 0.5, 0.8391]], "relaxed_in": "r²SCAN+rVV10", "starting_structure": "a calculated one from the Alexandria database"}, "ground_state": {"method": "r²SCAN+rVV10", "program": "our DFT code", "energy_above_hull_meV_per_atom": 100, "magnetic_order": "none"}, "notes_on_the_results": {"notes": ["Within 1.5 eV of the Fermi level the density of states, per eV and atom and averaged over about 0.1 eV, is highest (0.55) at +1.30 eV. Within 1.5 eV of the Fermi level it is lowest (0.35) at +0.25 eV."]}, "run_times": {"this_property": ["Our DFT code, r²SCAN+rVV10 single point with density of states, 2 runs (11 atoms, 200 k-points, 1,008-point k-mesh for the density of states): 83 to 87 s each on 16 vCPUs (Intel Xeon).", "Of these, the runs added for the analysis of the shells (methods run: r²SCAN+rVV10) used 22 vCPU-minutes.", "Of these, the runs added for the analysis of the Fermi level (methods run: r²SCAN+rVV10) used 23 vCPU-minutes.", "A calculation may also rest on runs that weren't added for it."]}}